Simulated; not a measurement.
{"formula": "Sr2Zn2Sb2O", "space_group": "P6_3/mmc", "property": "band gap under pressure", "method": {"name": "r²SCAN, from cells of slightly less and more volume with the shape and atoms relaxed, at 0 K", "program": "dft", "known_error": "In our tests of r²SCAN on nine mostly stiff crystals without moments, the gap's dE/d ln V was on average 1.0 eV from the measured one and its dE/dP 7 meV per GPa, though a soft crystal's error per GPa can be many times that."}, "notes": ["The slopes leave out spin–orbit coupling, which can change them.", "The remaining notes are on the crystal's structure and ground state.", "The gap of an oxide of Zn, Cd, In or tetravalent Sn in r²SCAN is often half the real one.", "With spin–orbit coupling a gap in r²SCAN is usually too narrow, so it needn't be nearer the real one than the gap without."], "structure": {"cell": {"a": 4.458, "c": 19.675}, "sites": [["Sr", "2a", 0, 0, 0], ["Sr", "2b", 0, 0, 0.25], ["Zn", "4f", "1/3", "2/3", 0.1478], ["Sb", "4f", "1/3", "2/3", 0.6098], ["O", "2c", "1/3", "2/3", 0.25]], "relaxed_in": "r²SCAN", "starting_structure": "a guess, made by putting other elements into another crystal's structure, and relaxing or resizing it with learned potentials"}, "values": {"gap_slope_with_pressure_meV_per_GPa": -28.3, "gap_slope_with_log_volume_eV": 1.53, "least_direct_gap_slope_with_log_volume_eV": -1.26, "hydrostatic_bulk_modulus_GPa": 54.1}, "ground_state": {"method": "r²SCAN", "program": "dft", "energy_above_hull_meV_per_atom": 0, "band_gap_eV": 0.92, "band_gap_with_spin_orbit_eV": 0.72, "magnetic_order": "none"}, "notes_on_the_results": {"notes": ["With 2% less and more volume (steps of 0.02 in ln V), and the shape and atoms relaxed, the pressure changes by +1.12 and −1.04 GPa, which is a bulk modulus of 54.1 GPa. Each 1% of volume changes a by 0.28% and c by 0.45%.", "The r²SCAN gap changes by −31 meV when squeezed and by +30 meV when stretched, so dE/d ln V is 1.53 eV and dE/dP is −28.3 meV per GPa.", "The least direct gap changes by +25 meV when squeezed and by −26 meV when stretched, so its dE/d ln V is −1.26 eV and its dE/dP is 23.3 meV per GPa."]}, "run_times": {"this_property": ["r²SCAN relaxation in a fixed cell, 5 runs (14 atoms, 162 k-points): from 10 s (2 steps) to 24 s (5 steps) on 16 vCPUs (AMD EPYC), summing to 72 s.", "r²SCAN single point with band energies, 3 runs (14 atoms, 98 k-points, bands at 27 k-points): 17 to 28 s each on 4 vCPUs (AMD EPYC), summing to 72 s.", "Together these used 24 vCPU-minutes."]}}